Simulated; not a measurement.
{"formula": "Sr5Fe3F19", "space_group": "Cc", "property": "band gap", "method": {"name": "HSE06, without phonons or spin–orbit coupling", "program": "dft", "known_error": "In our tests on 44 magnetic insulators of 3d metals, HSE06 missed the measured gap, mostly an edge of absorption, by 0.7 eV on average, and was usually too wide."}, "notes": ["Excitations within a partly filled d shell can absorb light far below this gap.", "Coordinates of k are in the reciprocal axes of the conventional cell.", "The remaining notes are on the crystal's structure and ground state.", "r²SCAN+U can choose the wrong magnetic order, or give one to a crystal that really has none."], "caution": "The crystal's structure or ground state is in some doubt; see the notes after the results.", "structure": {"cell": {"a": 16.101, "b": 14.229, "c": 7.323, "beta": 116.89}, "sites": [["Sr", "4a", 0, 0.0269, 0], ["Sr", "4a", 0.0496, 0.271, 0.3566], ["Sr", "4a", 0.2208, 0.4359, 0.054], ["Sr", "4a", 0.2496, 0.0668, 0.5341], ["Sr", "4a", 0.4172, 0.2272, 0.2392], ["Fe", "4a", 0.1499, 0.1715, 0.9342], ["Fe", "4a", 0.3191, 0.3351, 0.6401], ["Fe", "4a", 0.4751, 0.0014, 0.4489], ["F", "4a", 0.0365, 0.384, 0.0677], ["F", "4a", 0.0497, 0.0945, 0.7489], ["F", "4a", 0.0591, 0.2033, 0.0391], ["F", "4a", 0.084, 0.0983, 0.3894], ["F", "4a", 0.0908, 0.4452, 0.5054], ["F", "4a", 0.0919, 0.2728, 0.7398], ["F", "4a", 0.1747, 0.0676, 0.1364], ["F", "4a", 0.2244, 0.2386, 0.559], ["F", "4a", 0.2314, 0.403, 0.3941], ["F", "4a", 0.2383, 0.1033, 0.8705], ["F", "4a", 0.244, 0.2548, 0.1052], ["F", "4a", 0.2696, 0.415, 0.7841], ["F", "4a", 0.3562, 0.063, 0.3506], ["F", "4a", 0.376, 0.3855, 0.2456], ["F", "4a", 0.39, 0.2576, 0.5426], ["F", "4a", 0.4029, 0.4377, 0.6721], ["F", "4a", 0.406, 0.2844, 0.9082], ["F", "4a", 0.4145, 0.1053, 0.7892], ["F", "4a", 0.4711, 0.0564, 0.186]], "relaxed_in": "r²SCAN+U (U = 2.5 eV on Fe)", "starting_structure": "a calculated one from the Materials Project"}, "values": {"band_gap_eV": 4.88, "gap_type": "direct", "valence_top_at": "zone-boundary point k = (0.5, 0.5, −0.5)", "conduction_bottom_at": "zone-boundary point k = (0.5, 0.5, −0.5)", "least_direct_gap_eV": 4.88, "sizes_of_the_largest_moments_within_atomic_spheres_μB": {"Fe": 4.12, "F": 0.11}}, "ground_state": {"method": "r²SCAN+U", "program": "dft", "energy_above_hull_meV_per_atom": 10, "band_gap_eV": 3.53, "magnetic_order": "antiferromagnetic", "kind_of_order_is_decided_in_this_method": false}, "notes_on_the_results": {"notes": ["The conduction bands are as low at the zone-boundary point k = (1, 0, −0.5), to within 0.01 eV.", "The remaining notes are on the crystal's structure and ground state.", "The crystal's relaxation began in space group P1 with 54 atoms in the primitive cell, and ended within 0.03 Å of the higher symmetry of space group Cc.", "The magnetic order is undecided, since the lowest states are too close to rank with confidence."]}, "run_times": {"this_property": ["HSE06 single point with band energies (54 atoms, 12 k-points, bands at 6 k-points, spin-polarised): 2.1 min on 32 vCPUs (AMD EPYC)."]}}